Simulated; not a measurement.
{"material": "amorphous SiO₂/largely crystalline HfO₂ with an oxide layer of 75% Li and 25% Th", "family": "dipole layers between amorphous silica and largely crystalline hafnia", "design": {"dopant": "Th", "codopant": "Li", "share": 75}, "added_cations_1e14_per_cm2": {"Li": 5.44, "Th": 1.81}, "method": "Learned potentials made this structure. NEP89 quenched the two films, and PET-MAD relaxed them, and then, with every mass set to 25 u, melted the middle of the stack at 5000 K, held it at 3200 K for 4.5 ps, cooled it to 1400 K in 9 ps and then to 100 K, and relaxed it. r²SCAN at 500 eV (PAW, Γ point, dipole correction) then relaxed it for up to 12 steps, towards 0.12 eV/Å. Atoms tagged 0 stayed where the potentials put them, and those tagged 2 moved as one body. The undoped stacks' and crystalline oxides' values were calculated beforehand in the DFT code, with the same PAW files. A threshold shift is the vacuum step of a blank, which is the same stack with a layer of HfO₂, less this stack's.", "check_against_measurements": "This method missed its check: for six elements, differences between mean shifts were 0.32 V off, where 0.25 was allowed and predicting no change gives 0.44. That supports a large change's direction, and not its size. The other quantities are unchecked. No measured shift was compared for Li. No measured shift was compared for Th.", "limits": "There is no silicon channel, gate metal or fixed charge, and the layer was put at the interface by hand. The potentials have no explicit long-range electrostatics. PET-MAD's energies favour large dipoles more than r²SCAN's do, so it probably exaggerates differences between layers. The slab's free faces can set its gap. The melt's height is fixed by an assumed volume for each oxide, which the added thickness mostly repeats.", "note": "This is one small glass. Its step scatters from glass to glass by 0.6 to 1.2 V, depending on the layer, so only the mean of many is a prediction. A state's shares are as the DFT code divides it among the atoms, and another division would give other shares.", "zero_of_the_shifts": "The blank only adds HfO₂ to HfO₂, which should shift nothing, yet its vacuum step lies 0.26 ± 0.05 V from that of the stack with no layer, for an unknown cause. So the zero of these shifts is unsure by about that much, and those from the blank were mostly more negative than the measured ones.", "threshold_shift_of_all_cells_V": {"mean": -0.895, "standard_error": 0.072, "cells": 128, "mean_from_the_stack_with_no_layer": -0.631}, "r2SCAN": {"vacuum_step_hafnia_less_silica_eV": 0.095, "slab_gap_eV": 3.951, "highest_filled_state_shares": {"Si": 0.0, "O": 0.95, "Hf": 0.05, "Li": 0.0, "Th": 0.0}, "lowest_empty_state_shares": {"Si": 0.33, "O": 0.62, "Hf": 0.02, "Li": 0.02, "Th": 0.01}, "threshold_shift_V": -0.717, "largest_force_left_eV_per_angstrom": 0.193, "dopants": {"Li": {"effective_coordination_number": 3.43, "oxygen_bond_angstrom": 1.973, "share_of_its_oxygens_on_Si": 0.67, "share_of_its_oxygens_on_Hf": 0.76}, "Th": {"effective_coordination_number": 6.79, "oxygen_bond_angstrom": 2.399, "share_of_its_oxygens_on_Si": 0.62, "share_of_its_oxygens_on_Hf": 0.62}}, "Si_O_Si_bridges": 37, "oxygens_on_one_Si": 22, "O_O_bonds": 0}, "structure_from_the_learned_potentials": {"cell_angstrom": [10.5, 10.5, 28.0], "elements": "Si O O Si Si O O O O Si O O O Si O Si O Si O O O O Si O Si Si Si Si O O Si O O O Si Si Si Si O O O O Si O O O Si O O O O O O O O Si O O O O O O O O O Si O Si O Si O Si O O O Hf O O Hf O Hf Hf Hf O O Hf Hf O Hf O O O Hf O Hf O O O O O Hf Hf O O Hf O Hf O O O O O O Hf Hf O O Hf O O O O O Hf O Hf O O O Hf O Hf O O O Hf Hf O O Hf O O O O O O Li Li O Th O Li Th O O Li Li Li O", "tags": "011110101110101011011100011100110011010010000101001111111101111000100001212211212121211222211211112122212211112111122122121122222212211212112121111111111111111", "positions_angstrom": [[6.169, 8.598, 8.559], [0.126, 0.283, 12.116], [9.941, 3.204, 9.71], [9.461, 10.184, 11.155], [8.712, 6.093, 12.1], [3.147, 6.063, 6.8], [5.748, 3.775, 10.423], [7.966, 6.501, 6.056], [5.342, 8.036, 9.908], [7.338, 0.343, 13.088], [8.79, 2.735, 16.721], [3.481, 0.656, 8.219], [7.968, 0.703, 14.503], [1.668, 5.991, 7.49], [8.203, 9.857, 12.105], [1.436, 3.488, 6.19], [1.464, 8.486, 13.671], [1.118, 1.459, 12.766], [7.749, 8.847, 8.75], [1.173, 3.405, 16.881], [5.197, 1.068, 10.232], [2.738, 7.508, 10.993], [9.06, 3.06, 6.536], [9.16, 4.525, 7.18], [2.323, 1.757, 8.407], [10.461, 3.924, 11.064], [7.973, 4.007, 16.057], [2.247, 6.06, 10.405], [2.502, 4.258, 5.177], [5.231, 5.897, 5.4], [8.811, 7.838, 9.523], [9.099, 4.531, 11.727], [0.892, 1.212, 8.928], [1.892, 6.64, 8.969], [4.303, 8.018, 11.175], [1.904, 4.613, 17.754], [6.396, 6.218, 6.543], [0.916, 6.962, 13.598], [6.425, 4.864, 7.481], [9.197, 1.808, 7.57], [5.892, 10.142, 13.432], [5.918, 7.503, 7.399], [6.14, 3.351, 6.904], [2.119, 2.193, 6.854], [5.834, 2.175, 7.973], [3.088, 2.872, 9.364], [3.899, 4.96, 5.827], [4.041, 9.482, 11.707], [10.445, 3.09, 5.596], [4.702, 3.563, 6.154], [4.441, 4.898, 13.947], [3.564, 5.155, 10.449], [0.937, 5.191, 10.817], [10.04, 6.757, 12.789], [4.724, 7.06, 12.474], [4.125, 3.622, 10.427], [3.96, 2.985, 11.913], [8.977, 0.814, 10.054], [7.493, 2.953, 6.021], [7.137, 3.374, 14.819], [8.298, 6.938, 10.774], [9.878, 8.878, 10.253], [0.688, 2.848, 12.021], [9.209, 6.753, 8.387], [0.376, 6.528, 6.569], [5.028, 0.92, 8.638], [6.904, 1.674, 12.192], [9.854, 1.72, 9.052], [5.696, 10.062, 8.138], [9.309, 6.097, 6.939], [1.32, 4.409, 7.55], [3.729, 6.274, 13.542], [7.312, 10.193, 21.005], [2.178, 3.702, 19.101], [2.058, 2.458, 22.77], [5.562, 3.829, 21.295], [6.148, 7.318, 15.694], [2.545, 0.852, 12.37], [3.814, 6.413, 22.398], [0.792, 6.666, 15.189], [2.061, 3.828, 21.298], [2.083, 1.556, 16.201], [9.061, 9.079, 21.298], [5.2, 9.706, 16.638], [5.564, 5.267, 22.821], [7.162, 8.354, 17.184], [10.088, 2.762, 18.255], [7.31, 7.667, 20.814], [0.314, 6.414, 22.398], [0.309, 7.666, 20.813], [9.061, 7.709, 22.771], [5.766, 9.551, 19.176], [4.559, 0.884, 12.203], [5.563, 0.018, 22.821], [0.181, 9.92, 18.626], [5.815, 6.893, 18.251], [9.264, 1.192, 19.087], [8.363, 6.803, 18.097], [2.058, 7.708, 22.773], [0.478, 8.591, 17.064], [2.061, 9.078, 21.299], [7.313, 6.414, 22.397], [3.806, 7.666, 20.814], [5.901, 1.695, 18.169], [0.312, 1.165, 22.396], [0.311, 10.192, 21.007], [9.883, 6.744, 16.767], [3.44, 4.904, 17.286], [2.015, 9.342, 19.186], [2.171, 6.002, 13.065], [0.308, 2.416, 20.811], [7.653, 10.41, 17.143], [8.89, 4.111, 19.116], [7.351, 0.549, 19.029], [7.143, 5.383, 18.862], [9.061, 0.017, 22.821], [3.805, 2.416, 20.812], [4.634, 6.482, 16.732], [0.313, 4.943, 21.008], [2.062, 0.016, 22.822], [3.177, 0.998, 18.218], [5.559, 2.459, 22.767], [3.632, 7.205, 14.884], [3.929, 9.657, 18.318], [2.064, 5.266, 22.823], [3.812, 1.165, 22.396], [9.059, 2.459, 22.767], [3.812, 4.942, 21.008], [5.559, 7.709, 22.769], [9.062, 3.83, 21.295], [3.895, 2.495, 16.393], [7.312, 1.166, 22.394], [3.811, 10.192, 21.008], [6.813, 4.568, 17.053], [0.86, 5.796, 17.853], [5.561, 9.08, 21.297], [4.166, 2.798, 18.447], [7.307, 2.418, 20.811], [5.534, 4.095, 19.242], [2.033, 8.398, 15.754], [9.063, 5.268, 22.821], [8.876, 9.232, 19.162], [7.312, 4.945, 21.005], [3.336, 7.891, 17.296], [8.609, 8.057, 15.874], [8.962, 5.234, 15.709], [6.799, 2.121, 10.287], [5.406, 8.434, 14.285], [2.66, 10.223, 15.733], [5.933, 1.145, 15.795], [7.454, 5.905, 13.066], [3.425, 3.242, 13.817], [6.215, 3.869, 12.839], [0.444, 0.936, 17.271], [1.204, 1.78, 14.357], [9.108, 0.779, 15.983], [7.729, 6.689, 14.798], [2.13, 9.44, 12.154], [4.886, 1.995, 13.935]]}, "structure_after_r2SCAN": {"cell_angstrom": [10.5, 10.5, 28.0], "elements": "Si O O Si Si O O O O Si O O O Si O Si O Si O O O O Si O Si Si Si Si O O Si O O O Si Si Si Si O O O O Si O O O Si O O O O O O O O Si O O O O O O O O O Si O Si O Si O Si O O O Hf O O Hf O Hf Hf Hf O O Hf Hf O Hf O O O Hf O Hf O O O O O Hf Hf O O Hf O Hf O O O O O O Hf Hf O O Hf O O O O O Hf O Hf O O O Hf O Hf O O O Hf Hf O O Hf O O O O O O Li Li O Th O Li Th O O Li Li Li O", "tags": "011110101110101011011100011100110011010010000101001111111101111000100001212211212121211222211211112122212211112111122122121122222212211212112121111111111111111", "positions_angstrom": [[6.169, 8.598, 8.559], [0.124, 0.278, 12.057], [9.93, 3.206, 9.707], [9.433, 10.185, 11.14], [8.698, 6.128, 12.087], [3.147, 6.063, 6.8], [5.725, 3.826, 10.356], [7.966, 6.501, 6.056], [5.336, 8.054, 9.902], [7.33, 0.452, 13.062], [8.661, 2.936, 16.733], [3.481, 0.656, 8.219], [7.989, 0.857, 14.448], [1.668, 5.991, 7.49], [8.162, 9.919, 12.093], [1.436, 3.488, 6.19], [1.432, 8.574, 13.666], [1.079, 1.458, 12.741], [7.749, 8.847, 8.75], [1.012, 3.535, 16.743], [5.183, 1.09, 10.223], [2.718, 7.571, 10.972], [9.06, 3.06, 6.536], [9.16, 4.525, 7.18], [2.323, 1.757, 8.407], [10.451, 3.942, 11.06], [7.837, 4.161, 16.023], [2.237, 6.098, 10.421], [2.502, 4.258, 5.177], [5.231, 5.897, 5.4], [8.798, 7.836, 9.522], [9.102, 4.572, 11.72], [0.892, 1.212, 8.928], [1.892, 6.64, 8.969], [4.297, 8.05, 11.176], [1.695, 4.733, 17.655], [6.396, 6.218, 6.543], [0.88, 7.053, 13.562], [6.425, 4.864, 7.481], [9.197, 1.808, 7.57], [5.875, 10.293, 13.469], [5.918, 7.503, 7.399], [6.14, 3.351, 6.904], [2.119, 2.193, 6.854], [5.834, 2.175, 7.973], [3.074, 2.908, 9.324], [3.899, 4.96, 5.827], [4.072, 9.515, 11.73], [10.445, 3.09, 5.596], [4.702, 3.563, 6.154], [4.43, 5.02, 14.052], [3.559, 5.203, 10.422], [0.939, 5.197, 10.806], [10.026, 6.849, 12.71], [4.69, 7.032, 12.426], [4.104, 3.671, 10.385], [3.944, 3.037, 11.863], [8.97, 0.798, 10.021], [7.493, 2.953, 6.021], [7.041, 3.486, 14.779], [8.251, 6.93, 10.744], [9.857, 8.866, 10.261], [0.651, 2.854, 12.016], [9.209, 6.753, 8.387], [0.376, 6.528, 6.569], [5.028, 0.92, 8.638], [6.894, 1.77, 12.147], [9.854, 1.72, 9.052], [5.696, 10.062, 8.138], [9.309, 6.097, 6.939], [1.32, 4.409, 7.55], [3.696, 6.362, 13.559], [7.061, 10.386, 20.917], [1.787, 3.815, 19.019], [1.808, 2.651, 22.683], [5.312, 4.022, 21.208], [6.026, 7.457, 15.716], [2.525, 0.882, 12.362], [3.563, 6.606, 22.31], [0.67, 6.747, 15.139], [1.811, 4.021, 21.21], [1.904, 1.655, 16.191], [8.81, 9.272, 21.21], [5.054, 9.876, 16.464], [5.314, 5.46, 22.734], [7.052, 8.519, 17.22], [9.996, 2.906, 18.333], [7.06, 7.86, 20.726], [0.063, 6.607, 22.31], [0.058, 7.859, 20.726], [8.811, 7.902, 22.684], [5.519, 9.769, 19.046], [4.531, 0.964, 12.19], [5.313, 0.21, 22.733], [-0.056, 10.035, 18.542], [5.68, 7.049, 18.235], [9.048, 1.345, 19.053], [8.237, 6.922, 18.063], [1.808, 7.9, 22.686], [0.296, 8.688, 17.021], [1.81, 9.271, 21.212], [7.063, 6.607, 22.31], [3.556, 7.859, 20.727], [5.719, 1.922, 18.045], [0.061, 1.358, 22.308], [0.061, 10.385, 20.92], [9.701, 6.876, 16.69], [3.277, 4.965, 17.29], [1.808, 9.562, 19.08], [2.144, 6.09, 13.056], [0.057, 2.609, 20.724], [7.489, 10.609, 17.092], [8.699, 4.256, 19.061], [7.126, 0.759, 18.966], [6.981, 5.528, 18.81], [8.811, 0.21, 22.734], [3.555, 2.609, 20.724], [4.575, 6.537, 16.704], [0.063, 5.136, 20.921], [1.812, 0.209, 22.734], [3.0, 1.234, 18.145], [5.308, 2.652, 22.679], [3.555, 7.323, 14.871], [3.698, 9.84, 18.126], [1.814, 5.459, 22.735], [3.562, 1.358, 22.308], [8.808, 2.652, 22.68], [3.562, 5.135, 20.92], [5.309, 7.902, 22.682], [8.812, 4.023, 21.208], [3.709, 2.621, 16.201], [7.062, 1.358, 22.307], [3.56, 10.385, 20.92], [6.62, 4.756, 16.963], [0.71, 5.959, 17.749], [5.311, 9.273, 21.209], [3.994, 2.997, 18.302], [7.057, 2.611, 20.723], [5.322, 4.291, 19.156], [1.898, 8.426, 15.784], [8.812, 5.46, 22.734], [8.592, 9.378, 19.053], [7.062, 5.138, 20.918], [3.233, 7.944, 17.277], [8.45, 8.24, 15.857], [8.784, 5.401, 15.632], [6.775, 2.183, 10.269], [5.186, 8.797, 14.66], [2.482, 10.258, 16.003], [5.928, 1.306, 15.717], [7.433, 5.959, 13.041], [3.572, 3.354, 14.373], [6.136, 3.968, 12.782], [0.25, 1.091, 17.273], [1.064, 1.684, 14.34], [9.061, 1.054, 15.956], [7.539, 6.907, 14.722], [2.144, 9.464, 12.122], [4.886, 2.129, 13.879]]}, "run_times": ["melt and quench of 2 cells with the learned potential PET-MAD, 64 runs (159 atoms): 2,558 to 6,768 s each on 4 vCPUs (AMD EPYC, Intel Xeon).", "r²SCAN relaxation, 128 runs (159 atoms): 116 to 1,027 s each on 16 vCPUs (AMD EPYC, Intel Xeon).", "HSE06 single point, 4 runs (159 atoms): 545 to 753 s each on 16 vCPUs (Intel Xeon)."]}